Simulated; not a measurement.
{"property": "segregation of a dopant, solute or vacancy to a planar fault", "host": "Ir", "host_structure": "fcc", "fault": "coherent twin boundary on (1 1 1)", "guest": "Bi on a site of Ir", "series": ["Guests on sites of Ir at the coherent twin boundary on (1 1 1) in fcc Ir"], "definition": "A segregation energy is that of the cell with the guest at a site, less that with it at the reference, 8.9 Å from the fault's middle. A negative one means that the fault binds the guest.", "method": "r²SCAN, with plane waves and PAW, in a fixed periodic cell of 192 sites, in which the faults lie 18 Å apart and the guest 9.4 Å from its images. The learned potential PET-MAD, which knows no charge, relaxed 15 starts, with the guest or its neighbours pushed off each site. r²SCAN relaxed every atom, from each ideal site, keeping each start's symmetry. The plane waves faded out smoothly about a cutoff of 570 eV, with Gaussian smearing of 0.2 eV, and energies are taken to zero width. It was relaxed on 4×4×1 k-points, and its energy is on 7×7×2. The DFT code's search for lower electronic states ran on each final structure, on the coarser mesh, and included magnetic ones. PBEsol and RPBE repeated the main sites as single points on r²SCAN's structures, at 330 and 330 eV. The structures were scaled by 0.996 for PBEsol and 1.011 for RPBE, which brings the pure host to that functional's own volume. There is no spin–orbit coupling, and no vibration or temperature. Neighbours are listed out to 3.32 Å, or to 1.22 times the nearest one's distance if that is more.", "known_errors": "No segregation energy has been checked directly. The changes that they imply in an intrinsic fault's energy missed their check against four measured alloys of Cu and Ag, with 5 to 10% of solute: all fell, as measured, but the median error was 75% (8 mJ/m²), and the three of Cu fell too far. Wider or longer cells, or denser k-meshes, moved the energies of ten substitutional solutes in nonmagnetic elemental metals by 0.005 eV (5%) on average, and at most by 0.02. Larger cells weren't tried in compounds. A search with three times the starts and no symmetry changed one of 13 cases drawn at random, none of them an interstitial, by over 0.01 eV. That was Ni in TiN, by 0.06, which can leave its site in several directions. A metal's expansion is an estimate, corrected by the finer mesh's stress and a guessed stiffness, and can differ by 0.05 Å from its relaxed structure's.", "segregation_energy_on_the_site_nearest_the_fault's_middle_eV": {"r2SCAN": -0.118, "PBEsol": -0.117, "RPBE": -0.12}, "agreement": "The methods agree on the sign. They span 0.003, or 3% of their mean size.", "sites": [{"height_ang": 0.0, "segregation_energy_eV": {"r2SCAN": -0.118, "PBEsol": -0.117, "RPBE": -0.12}, "r2SCAN": {"without_the_guest": {"stacking": "hexagonal", "neighbours_ang": "6 Ir at 2.719, 6 Ir at 2.727", "bader_charge_e": -0.02}, "neighbours_ang": "6 Ir at 2.788, 6 Ir at 2.800", "move_off_the_site_ang": 0.0, "bader_charge_e": 0.92, "segregation_on_the_coarser_mesh_eV": -0.104}}, {"height_ang": -2.23, "segregation_energy_eV": {"r2SCAN": -0.111, "PBEsol": -0.098, "RPBE": -0.098}, "r2SCAN": {"without_the_guest": {"stacking": "cubic", "neighbours_ang": "3 Ir at 2.710, 6 Ir at 2.719, 3 Ir at 2.727", "bader_charge_e": 0.01}, "neighbours_ang": "6 Ir at 2.778, 3 Ir at 2.800, 3 Ir at 2.812", "move_off_the_site_ang": 0.02, "bader_charge_e": 0.95, "segregation_on_the_coarser_mesh_eV": -0.11}}, {"height_ang": -4.44, "segregation_energy_eV": {"r2SCAN": 0.082}, "r2SCAN": {"without_the_guest": {"stacking": "cubic", "neighbours_ang": "3 Ir at 2.710, 9 Ir at 2.720", "bader_charge_e": 0.0}, "neighbours_ang": "6 Ir at 2.778, 6 Ir at 2.797", "move_off_the_site_ang": 0.01, "bader_charge_e": 0.94, "segregation_on_the_coarser_mesh_eV": 0.085}}, {"height_ang": -6.66, "segregation_energy_eV": {"r2SCAN": 0.007}, "r2SCAN": {"without_the_guest": {"stacking": "cubic", "neighbours_ang": "12 Ir at 2.720", "bader_charge_e": 0.0}, "neighbours_ang": "6 Ir at 2.780, 6 Ir at 2.803", "move_off_the_site_ang": 0.0, "bader_charge_e": 0.93, "segregation_on_the_coarser_mesh_eV": 0.021}}, {"height_ang": -8.88, "role": "the reference", "stands_at_eV": 0.0, "r2SCAN": {"without_the_guest": {"stacking": "cubic", "neighbours_ang": "12 Ir at 2.719", "bader_charge_e": 0.0}, "neighbours_ang": "6 Ir at 2.779, 6 Ir at 2.801", "move_off_the_site_ang": 0.0, "bader_charge_e": 0.94}}], "change_in_the_fault's_energy_for_each_percent_of_those_sites_mJ_per_m2": {"about": "It's an estimate for dilute guests spread at random, with no segregation. One part sums the energies on the 5 atomic planes of Ir nearest the fault, and is uncertain by about 0.9, from the reference alone. The other is from the fault's own stress, as each per cent changes the lattice by +0.197%, taken as alike along all axes.", "r2SCAN": -6.2, "its_parts": {"from_the_sites": -4.4, "from_the_lattice": -1.8}}, "relaxation_volume_at_the_reference_from_the_cell's_pressure_r2SCAN_ang3": 8.4, "clean_fault_r2SCAN": {"energy_mJ_per_m2": 203, "expansion_along_the_normal_ang": 0.0, "volume_for_each_site_ang3": 14.22}, "perfect_crystal_r2SCAN": {"space_group": "Fm-3m (225)", "unstrained_cell_to_which_the_indices_refer": {"a_ang": 3.845, "b_ang": 3.845, "c_ang": 3.845, "alpha": 90.0, "beta": 90.0, "gamma": 90.0}, "bulk_modulus_at_fixed_shape_and_sites_GPa": 377}, "structures_r2SCAN": {"about": "The atoms are those nearest the guest, in Å from it, with z along the fault's normal.", "cell_ang": [[8.157, -4.709, 0.0], [0.0, 9.419, 0.0], [0.0, 0.0, 35.528]], "at_a_height_of_0.0_ang": ["Bi 0.000 0.000 0.000", "Ir 1.389 2.417 0.000", "Ir 2.788 -0.005 0.000", "Ir -1.399 -2.412 0.000", "Ir 1.399 -2.412 0.000", "Ir -2.788 -0.005 0.000", "Ir -1.389 2.417 0.000", "Ir -1.393 0.805 -2.291", "Ir -1.393 0.805 2.291", "Ir 0.000 -1.609 -2.291", "Ir 0.000 -1.609 2.291", "Ir 1.393 0.805 -2.291", "Ir 1.393 0.805 2.291", "Ir -2.713 -1.567 -2.238", "Ir -2.713 -1.567 2.238", "Ir 2.713 -1.567 -2.238", "Ir 2.713 -1.567 2.238", "Ir 0.000 3.133 -2.238", "Ir 0.000 3.133 2.238", "Ir 4.070 2.350 0.000", "Ir 0.000 -4.700 0.000", "Ir -4.070 2.350 0.000", "Ir -1.361 -0.786 -4.459", "Ir -1.361 -0.786 4.459", "Ir 0.000 1.572 -4.459", "Ir 0.000 1.572 4.459", "Ir 1.361 -0.786 -4.459", "Ir 1.361 -0.786 4.459", "Ir -2.723 3.143 -2.250", "Ir -2.723 3.143 2.250"], "at_the_reference": ["Bi 0.000 0.000 0.000", "Ir 1.390 2.407 0.000", "Ir 2.779 0.000 0.000", "Ir -1.390 -2.407 0.000", "Ir 1.390 -2.407 0.000", "Ir -2.779 0.000 0.000", "Ir -1.390 2.407 0.000", "Ir 1.395 0.805 -2.292", "Ir -1.395 -0.805 2.292", "Ir 1.395 -0.805 2.292", "Ir 0.000 -1.611 -2.292", "Ir 0.000 1.611 2.292", "Ir -1.395 0.805 -2.292", "Ir 2.713 1.567 2.226", "Ir -2.713 -1.567 -2.226", "Ir 0.000 -3.133 2.226", "Ir 2.713 -1.567 -2.226", "Ir -2.713 1.567 2.226", "Ir 0.000 3.133 -2.226", "Ir 4.078 2.355 0.000", "Ir 0.000 4.709 0.000", "Ir 4.078 -2.355 0.000", "Ir 2.724 -3.144 2.235", "Ir 1.361 -3.931 -2.235", "Ir -1.361 3.931 2.235", "Ir -2.724 3.144 -2.235", "Ir 1.362 0.786 4.467", "Ir -1.362 -0.786 -4.467", "Ir 0.000 -1.572 4.467", "Ir 1.362 -0.786 -4.467"]}, "run_times": ["r²SCAN relaxation of the perfect crystal, in the DFT code (1 atoms): 14 s on 8 vCPUs (AMD EPYC).", "r²SCAN relaxation of a fault, with single points of it and of the perfect crystal, in the DFT code, in which at least one calculation stopped for want of memory (16 atoms): 831 s on 16 vCPUs (AMD EPYC).", "a search of a guest's sites and forms on the learned potential PET-MAD (192 atoms): 91 s on 16 vCPUs (AMD EPYC).", "r²SCAN runs of the wide cell without a guest, in the DFT code (192 atoms): 95 s on 16 vCPUs (AMD EPYC).", "r²SCAN runs of the wide cell without a guest, in the DFT code (192 atoms): 569 s on 32 vCPUs (AMD EPYC).", "r²SCAN relaxation and single point of a guest at one site, in the DFT code, 5 runs (192 atoms): 1,943 to 2,879 s each on 32 vCPUs (AMD EPYC, Intel Xeon).", "PBEsol search for the perfect crystal's volume, in the DFT code (1 atoms): 5 s on 8 vCPUs (AMD EPYC).", "PBEsol single points on r²SCAN's structures, in the DFT code, 3 runs (192 atoms): 1,231 to 1,276 s each on 16 vCPUs (AMD EPYC, Intel Xeon).", "RPBE search for the perfect crystal's volume, in the DFT code (1 atoms): 4 s on 8 vCPUs (AMD EPYC).", "RPBE single points on r²SCAN's structures, in the DFT code, 3 runs (192 atoms): 895 to 2,451 s each on 16 vCPUs (AMD EPYC, Intel Xeon)."]}